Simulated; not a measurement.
{"formula": "Pd2Si", "space_group": "P-62m", "property": "relaxed structure and ground state", "method": {"name": "BLYP", "program": "dft", "in_general": "The crystal is relaxed with density functional theory in a plane-wave PAW code, using BLYP, a GGA functional, with spin. DFT starts from a learned potential's guess (PET-MAD or PET-OMat) where that lies near the starting structure, and from the starting structure too where the guess goes far. A few collinear magnetic orders are tried wherever a moment survives, and the relaxation keeps the starting symmetry unless such an order lowers it. All this is at 0 K, for perfectly ordered crystals, without zero-point energy, spin–orbit coupling, a Hubbard U or long-range dispersion forces."}, "structure": {"cell": {"a": 6.6, "c": 3.655}, "sites": [["Pd", "3f", 0.391, 0, 0], ["Pd", "3g", 0.7324, 0, 0.5], ["Si", "1a", 0, 0, 0], ["Si", "2d", "1/3", "2/3", 0.5]], "relaxed_in": "BLYP", "starting_structure": "a measured one from the Crystallography Open Database", "before_relaxation": {"space_group": "P-62m", "cell": {"a": 6.496, "c": 3.433}, "sites": [["Pd", "3f", 0.3938, 0, 0], ["Pd", "3g", 0.7364, 0, 0.5], ["Si", "1a", 0, 0, 0], ["Si", "2d", "1/3", "2/3", 0.5]]}}, "values": {"volume_Å3_per_atom": 15.32, "density_g_per_cm3": 8.71, "formation_energy_eV_per_atom": -0.504, "band_gap_eV": 0.0, "magnetic_order": "none"}, "measured": ["Measured at an unlisted temperature: a = 6.496 Å and c = 3.433 Å (Acta Chemica Scandinavica 20, 2381, 1966; COD 9017376). The relaxed volume is 9.9% larger. In the measured cell, the relaxed fractional coordinates put every atom within 0.03 Å of its measured place."], "notes_on_the_results": {"notes": ["Relaxed Pd₂Si: space group P-62m, 9 atoms in the primitive cell, 15.32 Å³ per atom, 8.71 g/cm³", "Neighbours: Pd1 has 5 Si (1 at 2.58 and 4 at 2.74 Å) and 6 Pd (2 at 2.90 and 4 at 2.93 Å). Pd2 has 4 Si (2 at 2.45 and 2 at 2.54 Å) and 8 Pd (2 at 2.90, 4 at 2.93 and 2 at 3.06 Å) [distorted cuboctahedron]. Si1 has 9 Pd (6 at 2.54 and 3 at 2.58 Å) [tricapped trigonal prism]. Si2 has 9 Pd (3 at 2.45 and 6 at 2.74 Å). The shortest Si–Si distance is 3.65 Å.", "Formation energy: −0.504 eV per atom, from fcc Pd (space group Fm-3m, ferromagnetic in BLYP, unlike the real metal) and Si (space group Fd-3m).", "Magnetism: no moments. No lower state came from starting with parallel spins.", "Band gap (BLYP): none, so it is a metal. Its electrons could fill whole bands, but these overlap the next by at least 1.55 eV. The density of states at the Fermi level, averaged over about 0.1 eV, is 0.23 per eV per atom."]}, "run_times": {"this_calculation": ["BLYP single point, 5 runs (9 atoms): from 4 s (270 k-points, light settings) to 22 s (896 k-points) on 4 vCPUs, summing to 66 s.", "BLYP relaxation (9 atoms, 396 k-points, 9 steps): 61 s on 4 vCPUs (AMD EPYC).", "BLYP single point with band energies (9 atoms, 396 k-points, bands at 148 k-points): 25 s on 4 vCPUs (AMD EPYC).", "Together these used 10 vCPU-minutes."]}}